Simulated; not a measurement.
{"formula": "Ba8Pd5Pt", "space_group": "I-4", "property": "electric field gradients and quadrupole couplings", "method": {"name": "r²SCAN", "program": "our DFT code", "known_error": "These runs use's own PAW data, which differ from the ground state's."}, "notes": ["The gradients are for atoms at rest. Vzz is the tensor's principal value of largest size. A coupling is the size of eQVzz/h, for the isotope's tabulated quadrupole moment Q (Stone, IAEA, INDC(NDS)-0833, 2021). A site's number counts its element's sites in the structure's order.", "Spin–orbit coupling is left out, which can move the gradients at and beside Pt. In our tests it moved some heavy elements' by next to nothing, and Bi's in Bi₂Se₃ by over half.", "We haven't compared a gradient at Pt with measurement, so the known error doesn't cover it."], "caution": "Some of these results are doubtful; see the notes after them.", "structure": {"cell": {"a": 9.789, "c": 9.783}, "sites": [["Ba", "8g", 0.0613, 0.3132, 0.9392], ["Ba", "8g", 0.0615, 0.1904, 0.313], ["Pd", "2a", 0, 0, 0], ["Pd", "8g", 0.124, 0.2505, 0.6262], ["Pt", "2c", 0, 0.5, 0.25]], "relaxed_in": "r²SCAN", "starting_structure": "a calculated one from the Alexandria database"}, "values": {"sites": {"Ba1": {"Vzz_1e21_V_per_m2": -3.73, "asymmetry": 0.19, "isotope": "137Ba", "quadrupole_coupling_size_MHz": 21.3, "highest_NQR_line_MHz": 10.7}, "Ba2": {"Vzz_1e21_V_per_m2": -3.33, "asymmetry": 0.18, "isotope": "137Ba", "quadrupole_coupling_size_MHz": 19.0, "highest_NQR_line_MHz": 9.54}, "Pd1": {"Vzz_1e21_V_per_m2": -4.83, "asymmetry": 0.0, "isotope": "105Pd", "quadrupole_coupling_size_MHz": 77.1, "highest_NQR_line_MHz": 23.1}, "Pd2": {"Vzz_1e21_V_per_m2": -4.5, "asymmetry": 0.02, "isotope": "105Pd", "quadrupole_coupling_size_MHz": 71.9, "highest_NQR_line_MHz": 21.6}, "Pt": {"Vzz_1e21_V_per_m2": -11.1, "asymmetry": 0.0, "Vzz_axis": "along c"}}}, "ground_state": {"method": "r²SCAN", "program": "our DFT code", "energy_above_hull_meV_per_atom": 27, "magnetic_order": "none"}, "notes_on_the_results": {"notes": ["By Löwdin's projections in our DFT code, Pt's d orbitals hold 9.23 electrons, and dxy + dx²−y² − (dxz + dyz)/2 − dz² is −0.04, with z along the axis of Vzz. These counts move charge from anions to cations, so they compare only between sites with like neighbours, and to about 0.03 electron. A positive imbalance makes Vzz more positive, but uneven p orbitals, which aren't counted, often outweigh it.", "The gradient at Pd1, Pd2 and Pt is what is left of large parts that cancel. In our repeats of gradients over 0.3 × 10²¹ V/m² that passed our other checks, our DFT code's and VASP's sizes differed by over a quarter at 3 of 36 sites of Pd.", "At Ba1, Ba2, Pd1 and Pd2, a coarser mesh of k-points may change the gradient by up to a quarter, or by 0.04 × 10²¹ V/m² where it is small."]}, "run_times": {"this_property": ["Our DFT code, r²SCAN single point with electric field gradients (14 atoms, 500 k-points): 2.1 min on 4 vCPUs (Intel Xeon).", "Our DFT code, r²SCAN single point with electric field gradients on a coarser k-mesh as a check (14 atoms, 192 k-points): 1.8 min on 4 vCPUs (Intel Xeon).", "Our DFT code, r²SCAN single point (14 atoms, 192 k-points): 24 s on 16 vCPUs (AMD EPYC).", "Together these used 22 vCPU-minutes."]}}